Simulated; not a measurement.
{"material": "amorphous Sc₀.₈Al₀.₂O₁.₅ on Ge", "family": "amorphous insulators on silicon, germanium and other cubic channels", "design": {"channel": "Ge", "host": "Sc", "guest": "Al", "share": 0.2, "nitrogen": 0}, "what": "one periodic stack of amorphous Sc₀.₈Al₀.₂O₁.₅ and Ge(001), with two interfaces", "formula": "Al11Sc43Ge88O97", "method": "A stack is periodic, with two abrupt interfaces on Ge(001), and has no native oxide, interlayer, hydrogen or fixed charge. The insulator has just enough extra anions to take the electrons of the faces' cut bonds. The insulator was melted and quenched between the faces by the learned potential PET-MAD, with every mass set to 25 u, under restraints that keep the channel whole, its back bonds free of anions, the anions apart and the film unpolarised. Then r²SCAN relaxed it for up to about eight steps at one k-point, with the channel's inner planes held, and lined up the two sides by the potentials at their atoms. The insulator's edges are medians over 6 cells of the glass alone, which PET-MAD quenched and r²SCAN relaxed. They are from PBE0 with 1/ε∞ of exact exchange, in one snapshot of PET-MAD's zero-point and 300 K vibrations. The channel's edges are HSE06's at r²SCAN's lattice, with the valence edge raised as spin–orbit coupling raises r²SCAN's. The code is our DFT code, but for the channel's lattice and spin–orbit shift and the glass's ε∞, which are VASP's.", "check_against_measurements": {"summary": "This method failed its check, against internal photoemission from one group on 12 channels and photoemission from seven groups on silicon. Between channels, a change in the insulator's conduction edge over the channel's valence edge was 0.68 eV off (root mean square), where 0.5 was allowed and predicting no change gives 0.70. A change of insulator was 0.69 eV off for electrons, against 0.64, and 0.87 for holes, against 0.92. Without silica, both were about twice as far off as predicting no change. Against internal photoemission, the conduction edges of insulators other than silica lay 0.5 eV too low on silicon, on average, and 0.5 eV too high on germanium. Barriers for holes were 0.7 eV too high on average, and Al₂O₃'s and HfO₂'s on silicon 0.9 to 2.3 eV too high. Nine of the alloy channels weren't compared, SiGe among them. The channel's gap, which the barrier for electrons subtracts, is unchecked, as are the density, the permittivity and the bonds.", "properties": {}}, "caveats": ["The potential feels no long-range field, and it sets where the ions near the interface end up, and so the interface's dipole. Melting eight pairs again in r²SCAN moved their mean barriers by up to 0.7 eV, and the standard errors leave that out.", "A stack has a gap if r²SCAN gives it over 0.3 eV at its one k-point. The others are averaged in, and the mean is unsound if they are the majority.", "By our own rule, a cell is partly crystallised if its cations' strongest Bragg peak is over half a perfect crystal's. Glassy ones have 0.15 to 0.4 of it, and some lie between.", "The hybrid's gaps of these glasses can miss those of real films by about 2 eV either way. Silica's is 9.9 eV against a measured 8.9 (Afanas'ev and Stesmans, 2000)."], "this_stack": {"electron_barrier_ev": 2.493, "hole_barrier_ev": 2.925, "r2scan_gap_at_one_k_point_ev": 0.809}, "mean_of_all_stacks": {"electron_barrier_ev": 2.774, "hole_barrier_ev": 2.645, "percent_with_a_gap": 90.0}, "partly_crystallised": false, "strongest_bragg_peak_of_the_cations": 0.227, "mean_atom_of_the_channel_faces": {"bonds_to_insulator_anions": 2.0, "bonds_to_insulator_cations": 0.0, "bonds_along_the_face": 0.0, "share_with_under_four_bonds": 0.0}, "largest_force_left_ev_angstrom": 0.409, "quench_ps": 13.8, "structure_from_learned_potential": {"lattice_angstrom": [[11.361, 0.0, 0.0], [0.0, 11.361, 0.0], [0.0, 0.0, 31.323]], "sites_fractional": [["Ge", 0.03, 0.0421, 0.464], ["Ge", 0.2482, 0.2473, 0.459], ["Ge", 0.0294, 0.5273, 0.456], ["Ge", 0.233, 0.741, 0.4534], ["Ge", 0.5427, 0.0185, 0.4509], ["Ge", 0.7361, 0.2444, 0.4597], ["Ge", 0.5381, 0.5274, 0.4456], ["Ge", 0.7364, 0.7441, 0.4472], ["Ge", 0.1339, 0.3817, 0.4111], ["Ge", 0.3858, 0.1325, 0.4125], ["Ge", 0.1208, 0.8878, 0.4131], ["Ge", 0.3804, 0.6354, 0.4088], ["Ge", 0.6413, 0.3777, 0.4059], ["Ge", 0.8874, 0.1412, 0.4145], ["Ge", 0.6314, 0.8807, 0.4016], ["Ge", 0.8865, 0.6299, 0.4087], ["Ge", 0.006, 0.2575, 0.3649], ["Ge", 0.2547, 0.0044, 0.3665], ["Ge", 0.0047, 0.7598, 0.3641], ["Ge", 0.2576, 0.504, 0.3643], ["Ge", 0.5047, 0.2551, 0.3638], ["Ge", 0.7649, 0.0117, 0.364], ["Ge", 0.5005, 0.7543, 0.3612], ["Ge", 0.7623, 0.5053, 0.3623], ["Ge", 0.125, 0.125, 0.3174], ["Ge", 0.375, 0.375, 0.3174], ["Ge", 0.125, 0.625, 0.3174], ["Ge", 0.375, 0.875, 0.3174], ["Ge", 0.625, 0.125, 0.3174], ["Ge", 0.875, 0.375, 0.3174], ["Ge", 0.625, 0.625, 0.3174], ["Ge", 0.875, 0.875, 0.3174], ["Ge", 0.0, 0.0, 0.272], ["Ge", 0.25, 0.25, 0.272], ["Ge", 0.0, 0.5, 0.272], ["Ge", 0.25, 0.75, 0.272], ["Ge", 0.5, 0.0, 0.272], ["Ge", 0.75, 0.25, 0.272], ["Ge", 0.5, 0.5, 0.272], ["Ge", 0.75, 0.75, 0.272], ["Ge", 0.125, 0.375, 0.2267], ["Ge", 0.375, 0.125, 0.2267], ["Ge", 0.125, 0.875, 0.2267], ["Ge", 0.375, 0.625, 0.2267], ["Ge", 0.625, 0.375, 0.2267], ["Ge", 0.875, 0.125, 0.2267], ["Ge", 0.625, 0.875, 0.2267], ["Ge", 0.875, 0.625, 0.2267], ["Ge", 0.0, 0.25, 0.1813], ["Ge", 0.25, 0.0, 0.1813], ["Ge", 0.0, 0.75, 0.1813], ["Ge", 0.25, 0.5, 0.1813], ["Ge", 0.5, 0.25, 0.1813], ["Ge", 0.75, 0.0, 0.1813], ["Ge", 0.5, 0.75, 0.1813], ["Ge", 0.75, 0.5, 0.1813], ["Ge", 0.125, 0.125, 0.136], ["Ge", 0.375, 0.375, 0.136], ["Ge", 0.125, 0.625, 0.136], ["Ge", 0.375, 0.875, 0.136], ["Ge", 0.625, 0.125, 0.136], ["Ge", 0.875, 0.375, 0.136], ["Ge", 0.625, 0.625, 0.136], ["Ge", 0.875, 0.875, 0.136], ["Ge", 0.0002, 0.9992, 0.089], ["Ge", 0.2496, 0.2475, 0.0871], ["Ge", 0.0015, 0.497, 0.087], ["Ge", 0.2498, 0.7493, 0.0892], ["Ge", 0.4994, 0.0056, 0.0872], ["Ge", 0.749, 0.2507, 0.0858], ["Ge", 0.5067, 0.4915, 0.0913], ["Ge", 0.7521, 0.7537, 0.0938], ["Ge", 0.1219, 0.3645, 0.0385], ["Ge", 0.3766, 0.1301, 0.0364], ["Ge", 0.1201, 0.8699, 0.042], ["Ge", 0.3876, 0.6227, 0.05], ["Ge", 0.6162, 0.3728, 0.0374], ["Ge", 0.881, 0.1257, 0.0411], ["Ge", 0.6418, 0.8848, 0.0476], ["Ge", 0.8667, 0.6304, 0.0474], ["Ge", 0.0232, 0.2081, 0.9881], ["Ge", 0.2384, 0.9999, 0.9956], ["Ge", 0.9567, 0.7763, 0.9982], ["Ge", 0.2659, 0.499, 0.0053], ["Ge", 0.4582, 0.2907, 0.9818], ["Ge", 0.759, 0.0034, 0.9934], ["Ge", 0.5374, 0.732, 0.0102], ["Ge", 0.7294, 0.5276, 0.0003], ["O", 0.4189, 0.8328, 0.5863], ["O", 0.6046, 0.9277, 0.8258], ["O", 0.8887, 0.1878, 0.6338], ["Al", 0.4255, 0.2578, 0.7879], ["Sc", 0.1023, 0.3608, 0.6467], ["O", 0.6701, 0.8092, 0.9043], ["Sc", 0.5873, 0.6551, 0.8793], ["O", 0.2761, 0.9249, 0.9466], ["O", 0.1527, 0.7647, 0.7232], ["O", 0.2539, 0.8421, 0.6522], ["Sc", 0.4145, 0.9271, 0.7978], ["Sc", 0.3406, 0.4422, 0.7143], ["Sc", 0.7643, 0.9524, 0.7185], ["O", 0.2645, 0.3209, 0.6054], ["Sc", 0.7191, 0.1106, 0.6218], ["O", 0.6338, 0.5573, 0.7311], ["Sc", 0.4989, 0.5966, 0.7751], ["O", 0.6717, 0.6836, 0.8161], ["O", 0.4441, 0.4158, 0.7679], ["O", 0.4277, 0.7415, 0.8999], ["O", 0.4378, 0.0999, 0.8131], ["O", 0.4656, 0.909, 0.6714], ["O", 0.3974, 0.6065, 0.7147], ["O", 0.7496, 0.798, 0.7481], ["Sc", 0.2052, 0.9425, 0.8853], ["O", 0.0057, 0.5012, 0.8976], ["O", 0.4913, 0.3759, 0.6863], ["O", 0.7894, 0.343, 0.8879], ["O", 0.3521, 0.5406, 0.5475], ["O", 0.041, 0.2613, 0.5537], ["O", 0.468, 0.9895, 0.9014], ["O", 0.9669, 0.7173, 0.9459], ["O", 0.4945, 0.3253, 0.5631], ["O", 0.2934, 0.8144, 0.4962], ["O", 0.2474, 0.1181, 0.8777], ["O", 0.1534, 0.7669, 0.8883], ["Sc", 0.7745, 0.6606, 0.7049], ["O", 0.1423, 0.3331, 0.8249], ["Al", 0.9842, 0.4054, 0.5519], ["O", 0.4777, 0.8476, 0.981], ["O", 0.1313, 0.1282, 0.7822], ["O", 0.7606, 0.2969, 0.717], ["Sc", 0.8341, 0.1695, 0.8979], ["O", 0.648, 0.151, 0.8523], ["O", 0.2459, 0.5306, 0.8864], ["O", 0.9402, 0.9429, 0.6863], ["O", 0.8258, 0.9797, 0.8809], ["Al", 0.8525, 0.4778, 0.9076], ["Sc", 0.4884, 0.6457, 0.5808], ["O", 0.4379, 0.3105, 0.8443], ["Sc", 0.6149, 0.3669, 0.7403], ["O", 0.1634, 0.6437, 0.816], ["O", 0.5656, 0.4798, 0.8937], ["O", 0.9206, 0.602, 0.7307], ["O", 0.482, 0.7746, 0.7716], ["Sc", 0.6444, 0.9775, 0.8887], ["Al", 0.6317, 0.8187, 0.7843], ["O", 0.8667, 0.7028, 0.5826], ["Al", 0.6149, 0.0767, 0.7968], ["O", 0.606, 0.0131, 0.5874], ["Sc", 0.263, 0.501, 0.6004], ["O", 0.4463, 0.5928, 0.8361], ["Sc", 0.1041, 0.165, 0.8429], ["Sc", 0.5911, 0.8602, 0.6283], ["O", 0.9743, 0.6952, 0.6569], ["O", 0.9656, 0.4729, 0.5022], ["Sc", 0.8192, 0.2452, 0.7838], ["Sc", 0.8428, 0.8053, 0.9061], ["O", 0.103, 0.0886, 0.6081], ["O", 0.625, 0.5465, 0.5583], ["O", 0.9282, 0.5434, 0.8145], ["Sc", 0.1237, 0.3021, 0.7597], ["Sc", 0.2129, 0.1946, 0.5628], ["Sc", 0.5035, 0.0609, 0.7041], ["Sc", 0.6731, 0.3754, 0.5618], ["Sc", 0.9113, 0.5614, 0.6188], ["O", 0.5925, 0.9688, 0.7513], ["O", 0.6946, 0.3638, 0.8004], ["O", 0.9047, 0.7812, 0.8426], ["O", 0.418, 0.1364, 0.6519], ["Al", 0.0598, 0.8925, 0.7224], ["O", 0.001, 0.8949, 0.7741], ["O", 0.6391, 0.7865, 0.5658], ["Sc", 0.633, 0.3379, 0.8588], ["Sc", 0.8897, 0.832, 0.6287], ["O", 0.9191, 0.1674, 0.838], ["O", 0.8339, 0.9832, 0.5888], ["O", 0.4824, 0.4251, 0.4811], ["Sc", 0.4181, 0.1465, 0.8771], ["Sc", 0.0842, 0.6144, 0.6999], ["O", 0.9672, 0.025, 0.5142], ["O", 0.2879, 0.3016, 0.5113], ["Sc", 0.4602, 0.295, 0.6263], ["O", 0.8475, 0.4261, 0.5798], ["O", 0.8223, 0.4727, 0.9619], ["Sc", 0.3348, 0.8008, 0.7024], ["O", 0.7848, 0.6075, 0.8848], ["Sc", 0.3836, 0.9154, 0.5337], ["O", 0.6611, 0.1072, 0.4707], ["Sc", 0.9025, 0.9848, 0.8222], ["Sc", 0.4006, 0.4335, 0.8922], ["Sc", 0.9602, 0.1078, 0.5712], ["O", 0.1459, 0.0156, 0.7065], ["O", 0.1059, 0.2445, 0.6938], ["O", 0.3063, 0.2381, 0.7479], ["O", 0.6436, 0.6284, 0.4714], ["O", 0.9601, 0.2139, 0.9372], ["Sc", 0.1027, 0.494, 0.8434], ["O", 0.7119, 0.0742, 0.9458], ["Sc", 0.3409, 0.97, 0.6261], ["Al", 0.4202, 0.8672, 0.9318], ["O", 0.5331, 0.9424, 0.5004], ["Al", 0.8231, 0.6488, 0.8316], ["O", 0.1569, 0.1313, 0.48], ["O", 0.6688, 0.0465, 0.6759], ["O", 0.8566, 0.8868, 0.9733], ["O", 0.1207, 0.4823, 0.7476], ["Al", 0.2364, 0.0906, 0.7431], ["O", 0.2779, 0.8654, 0.8302], ["O", 0.4699, 0.2633, 0.9257], ["O", 0.5567, 0.1998, 0.7593], ["O", 0.3493, 0.9829, 0.7413], ["O", 0.7803, 0.0669, 0.7774], ["O", 0.0631, 0.9772, 0.8526], ["O", 0.9512, 0.3378, 0.7653], ["O", 0.7434, 0.5307, 0.6564], ["O", 0.6266, 0.6341, 0.9777], ["Sc", 0.6914, 0.9369, 0.5394], ["O", 0.1851, 0.6069, 0.9792], ["O", 0.6602, 0.2832, 0.6205], ["O", 0.7502, 0.2951, 0.5118], ["O", 0.7772, 0.8078, 0.4966], ["Al", 0.9652, 0.4907, 0.7641], ["O", 0.3115, 0.0494, 0.5648], ["O", 0.206, 0.4953, 0.6668], ["Sc", 0.305, 0.6848, 0.8556], ["Sc", 0.1107, 0.6266, 0.9247], ["O", 0.9595, 0.4384, 0.6648], ["O", 0.3595, 0.4168, 0.9674], ["Sc", 0.0845, 0.7973, 0.8212], ["O", 0.1359, 0.1035, 0.9743], ["O", 0.4312, 0.5068, 0.6228], ["Sc", 0.0328, 0.1008, 0.6665], ["Sc", 0.7437, 0.668, 0.5404], ["O", 0.5466, 0.695, 0.6385], ["O", 0.1356, 0.6315, 0.4739], ["Sc", 0.8052, 0.3493, 0.6595], ["Al", 0.4044, 0.4035, 0.5273], ["O", 0.7464, 0.8158, 0.6631], ["Sc", 0.5521, 0.549, 0.6694], ["O", 0.0755, 0.4848, 0.5897]]}, "structure_after_r2scan": {"lattice_angstrom": [[11.361, 0.0, 0.0], [0.0, 11.361, 0.0], [0.0, 0.0, 31.323]], "sites_fractional": [["Ge", 0.0196, 0.0385, 0.4653], ["Ge", 0.236, 0.2452, 0.4561], ["Ge", 0.0264, 0.5219, 0.4539], ["Ge", 0.2291, 0.7356, 0.4552], ["Ge", 0.5331, 0.0127, 0.4503], ["Ge", 0.7264, 0.2398, 0.4582], ["Ge", 0.5274, 0.5178, 0.4475], ["Ge", 0.7281, 0.7339, 0.451], ["Ge", 0.1292, 0.3806, 0.4082], ["Ge", 0.3786, 0.1288, 0.4128], ["Ge", 0.1179, 0.8837, 0.415], ["Ge", 0.3753, 0.632, 0.4101], ["Ge", 0.632, 0.3749, 0.4059], ["Ge", 0.8817, 0.1389, 0.4151], ["Ge", 0.627, 0.8724, 0.4036], ["Ge", 0.8804, 0.6282, 0.4103], ["Ge", 0.0018, 0.253, 0.3638], ["Ge", 0.2499, 0.0005, 0.3662], ["Ge", 0.0012, 0.757, 0.3645], ["Ge", 0.2565, 0.5029, 0.3631], ["Ge", 0.4998, 0.251, 0.3633], ["Ge", 0.7604, 0.0065, 0.3646], ["Ge", 0.4969, 0.7494, 0.3614], ["Ge", 0.7576, 0.5022, 0.3627], ["Ge", 0.125, 0.125, 0.3174], ["Ge", 0.375, 0.375, 0.3174], ["Ge", 0.125, 0.625, 0.3174], ["Ge", 0.375, 0.875, 0.3174], ["Ge", 0.625, 0.125, 0.3174], ["Ge", 0.875, 0.375, 0.3174], ["Ge", 0.625, 0.625, 0.3174], ["Ge", 0.875, 0.875, 0.3174], ["Ge", 0.0, 0.0, 0.272], ["Ge", 0.25, 0.25, 0.272], ["Ge", 0.0, 0.5, 0.272], ["Ge", 0.25, 0.75, 0.272], ["Ge", 0.5, 0.0, 0.272], ["Ge", 0.75, 0.25, 0.272], ["Ge", 0.5, 0.5, 0.272], ["Ge", 0.75, 0.75, 0.272], ["Ge", 0.125, 0.375, 0.2267], ["Ge", 0.375, 0.125, 0.2267], ["Ge", 0.125, 0.875, 0.2267], ["Ge", 0.375, 0.625, 0.2267], ["Ge", 0.625, 0.375, 0.2267], ["Ge", 0.875, 0.125, 0.2267], ["Ge", 0.625, 0.875, 0.2267], ["Ge", 0.875, 0.625, 0.2267], ["Ge", 0.0, 0.25, 0.1813], ["Ge", 0.25, 0.0, 0.1813], ["Ge", 0.0, 0.75, 0.1813], ["Ge", 0.25, 0.5, 0.1813], ["Ge", 0.5, 0.25, 0.1813], ["Ge", 0.75, 0.0, 0.1813], ["Ge", 0.5, 0.75, 0.1813], ["Ge", 0.75, 0.5, 0.1813], ["Ge", 0.125, 0.125, 0.136], ["Ge", 0.375, 0.375, 0.136], ["Ge", 0.125, 0.625, 0.136], ["Ge", 0.375, 0.875, 0.136], ["Ge", 0.625, 0.125, 0.136], ["Ge", 0.875, 0.375, 0.136], ["Ge", 0.625, 0.625, 0.136], ["Ge", 0.875, 0.875, 0.136], ["Ge", 0.9991, 0.9988, 0.0894], ["Ge", 0.2484, 0.245, 0.087], ["Ge", 0.9999, 0.4954, 0.0878], ["Ge", 0.2498, 0.7478, 0.0899], ["Ge", 0.4983, 0.0035, 0.0874], ["Ge", 0.7457, 0.2522, 0.0868], ["Ge", 0.5042, 0.4915, 0.092], ["Ge", 0.7509, 0.7539, 0.0943], ["Ge", 0.1161, 0.3599, 0.0392], ["Ge", 0.3719, 0.1234, 0.0356], ["Ge", 0.1166, 0.8647, 0.0432], ["Ge", 0.382, 0.6173, 0.0497], ["Ge", 0.6071, 0.3676, 0.0382], ["Ge", 0.8735, 0.1237, 0.0426], ["Ge", 0.6345, 0.8765, 0.0475], ["Ge", 0.8616, 0.626, 0.0484], ["Ge", 0.0147, 0.2026, 0.9891], ["Ge", 0.2295, 0.994, 0.9967], ["Ge", 0.9527, 0.7711, 0.0014], ["Ge", 0.2603, 0.49, 0.0066], ["Ge", 0.4498, 0.2808, 0.9812], ["Ge", 0.753, 0.9966, 0.9966], ["Ge", 0.5323, 0.7232, 0.0091], ["Ge", 0.7231, 0.5188, 0.0029], ["O", 0.379, 0.836, 0.5887], ["O", 0.5952, 0.9111, 0.8268], ["O", 0.8561, 0.169, 0.6371], ["Al", 0.3913, 0.2391, 0.7854], ["Sc", 0.0593, 0.3293, 0.6405], ["O", 0.666, 0.8024, 0.9114], ["Sc", 0.591, 0.6391, 0.896], ["O", 0.2622, 0.9149, 0.9482], ["O", 0.0956, 0.7423, 0.7202], ["O", 0.1941, 0.8394, 0.6486], ["Sc", 0.3949, 0.9055, 0.7973], ["Sc", 0.3108, 0.4462, 0.6989], ["Sc", 0.7047, 0.9349, 0.722], ["O", 0.2247, 0.3098, 0.601], ["Sc", 0.6839, 0.0922, 0.6227], ["O", 0.5825, 0.5468, 0.7274], ["Sc", 0.4353, 0.5772, 0.7694], ["O", 0.6617, 0.6618, 0.8308], ["O", 0.3953, 0.3935, 0.759], ["O", 0.4183, 0.722, 0.8994], ["O", 0.4167, 0.0771, 0.8141], ["O", 0.4066, 0.9039, 0.672], ["O", 0.333, 0.6097, 0.7166], ["O", 0.7096, 0.7776, 0.7527], ["Sc", 0.1857, 0.9358, 0.8871], ["O", 0.9907, 0.482, 0.9011], ["O", 0.4824, 0.3566, 0.6823], ["O", 0.7646, 0.3266, 0.893], ["O", 0.3225, 0.5322, 0.551], ["O", 0.0019, 0.258, 0.562], ["O", 0.4495, 0.972, 0.9007], ["O", 0.956, 0.7083, 0.95], ["O", 0.4616, 0.3138, 0.5641], ["O", 0.2928, 0.8029, 0.4992], ["O", 0.2277, 0.1097, 0.8781], ["O", 0.1382, 0.7579, 0.8921], ["Sc", 0.7396, 0.6467, 0.7071], ["O", 0.1262, 0.3215, 0.8249], ["Al", 0.9494, 0.4024, 0.5493], ["O", 0.4664, 0.8328, 0.9792], ["O", 0.0855, 0.1119, 0.7858], ["O", 0.7275, 0.2845, 0.7196], ["Sc", 0.817, 0.1574, 0.902], ["O", 0.6191, 0.1358, 0.8536], ["O", 0.2184, 0.5246, 0.8877], ["O", 0.8914, 0.9265, 0.69], ["O", 0.8086, 0.9715, 0.8819], ["Al", 0.8419, 0.4515, 0.914], ["Sc", 0.4481, 0.6497, 0.5779], ["O", 0.4149, 0.2925, 0.8406], ["Sc", 0.5777, 0.3559, 0.7408], ["O", 0.1339, 0.6372, 0.8183], ["O", 0.538, 0.469, 0.8906], ["O", 0.8702, 0.5648, 0.7348], ["O", 0.4657, 0.7457, 0.7851], ["Sc", 0.6267, 0.9644, 0.8894], ["Al", 0.6151, 0.7769, 0.7974], ["O", 0.8189, 0.6976, 0.5873], ["Al", 0.5824, 0.0612, 0.7978], ["O", 0.5732, 0.9911, 0.5888], ["Sc", 0.2175, 0.4892, 0.6005], ["O", 0.3828, 0.5512, 0.8296], ["Sc", 0.0787, 0.1601, 0.8462], ["Sc", 0.5329, 0.8506, 0.6316], ["O", 0.9064, 0.676, 0.665], ["O", 0.9647, 0.4491, 0.4971], ["Sc", 0.7823, 0.2309, 0.7836], ["Sc", 0.8384, 0.8087, 0.911], ["O", 0.0735, 0.0748, 0.6131], ["O", 0.5795, 0.5318, 0.5651], ["O", 0.9033, 0.5171, 0.8206], ["Sc", 0.0992, 0.2859, 0.7586], ["Sc", 0.1782, 0.1915, 0.5547], ["Sc", 0.4541, 0.0544, 0.7045], ["Sc", 0.6388, 0.3612, 0.5592], ["Sc", 0.871, 0.5499, 0.6189], ["O", 0.5429, 0.9623, 0.7516], ["O", 0.6648, 0.3526, 0.8018], ["O", 0.8926, 0.7532, 0.8519], ["O", 0.3699, 0.1292, 0.6516], ["Al", 0.0077, 0.8709, 0.7252], ["O", 0.9661, 0.8768, 0.7789], ["O", 0.5896, 0.7642, 0.5624], ["Sc", 0.6098, 0.3228, 0.8614], ["Sc", 0.839, 0.8194, 0.6342], ["O", 0.8915, 0.1597, 0.8406], ["O", 0.8022, 0.9689, 0.5902], ["O", 0.4789, 0.4247, 0.4876], ["Sc", 0.4011, 0.1331, 0.8773], ["Sc", 0.0326, 0.5831, 0.702], ["O", 0.9654, 0.0232, 0.5171], ["O", 0.2671, 0.3038, 0.5087], ["Sc", 0.42, 0.2821, 0.6255], ["O", 0.8072, 0.4469, 0.5689], ["O", 0.8188, 0.4468, 0.9689], ["Sc", 0.2694, 0.793, 0.6999], ["O", 0.77, 0.5813, 0.8958], ["Sc", 0.369, 0.9203, 0.5351], ["O", 0.6522, 0.1026, 0.4666], ["Sc", 0.8802, 0.9862, 0.8226], ["Sc", 0.3715, 0.436, 0.8766], ["Sc", 0.9331, 0.0918, 0.5753], ["O", 0.0995, 0.9927, 0.7119], ["O", 0.0704, 0.2309, 0.6929], ["O", 0.2732, 0.1916, 0.7505], ["O", 0.6369, 0.6135, 0.4735], ["O", 0.9513, 0.2079, 0.9378], ["Sc", 0.0812, 0.4822, 0.8441], ["O", 0.7034, 0.0626, 0.9487], ["Sc", 0.2813, 0.9705, 0.6249], ["Al", 0.4022, 0.85, 0.9308], ["O", 0.5201, 0.9458, 0.5014], ["Al", 0.8094, 0.6229, 0.8432], ["O", 0.14, 0.1378, 0.4809], ["O", 0.6179, 0.0351, 0.6764], ["O", 0.8589, 0.8874, 0.9772], ["O", 0.0779, 0.4667, 0.751], ["Al", 0.1923, 0.0555, 0.7505], ["O", 0.2565, 0.8556, 0.8337], ["O", 0.4657, 0.2398, 0.9272], ["O", 0.5261, 0.1891, 0.76], ["O", 0.2981, 0.9421, 0.7458], ["O", 0.7452, 0.0527, 0.7775], ["O", 0.0382, 0.9672, 0.8568], ["O", 0.9243, 0.3113, 0.768], ["O", 0.7119, 0.5122, 0.6551], ["O", 0.6189, 0.6211, 0.9754], ["Sc", 0.6663, 0.911, 0.5425], ["O", 0.1799, 0.5977, 0.98], ["O", 0.6403, 0.2665, 0.6162], ["O", 0.732, 0.2848, 0.5114], ["O", 0.7589, 0.7889, 0.5025], ["Al", 0.9273, 0.4642, 0.7695], ["O", 0.2763, 0.0489, 0.5624], ["O", 0.1544, 0.4734, 0.6657], ["Sc", 0.2814, 0.6792, 0.8557], ["Sc", 0.096, 0.6125, 0.9268], ["O", 0.922, 0.4171, 0.6606], ["O", 0.3497, 0.4019, 0.9704], ["Sc", 0.0569, 0.7883, 0.8266], ["O", 0.125, 0.0961, 0.976], ["O", 0.3721, 0.4807, 0.6338], ["Sc", 0.9957, 0.0825, 0.6709], ["Sc", 0.7076, 0.6405, 0.5438], ["O", 0.4945, 0.6787, 0.6374], ["O", 0.1314, 0.6239, 0.4747], ["Sc", 0.7693, 0.328, 0.6618], ["Al", 0.3806, 0.4013, 0.5286], ["O", 0.6912, 0.8047, 0.6667], ["Sc", 0.5361, 0.5265, 0.6626], ["O", 0.0353, 0.4821, 0.5884]]}, "definitions": "The barrier for holes is the channel's valence edge less the insulator's, and that for electrons is the insulator's conduction edge less the channel's. By our own rule, the glass's valence edge passes over one filled level for every 20 anions, which in oxides usually puts it 0.2 to 0.7 eV under the highest, and with nitrogen can put it further. Its conduction edge passes over up to as many empty levels that are spread over fewer than ten atoms.", "run_times": ["r²SCAN and HSE06 on the channel's crystal in our DFT code (8 atoms): 44 s on 16 vCPUs (Intel Xeon).", "melt, quench and vibrations of the glass with PET-MAD, 6 runs (110 atoms): 2,242 to 2,596 s each on 4 vCPUs (AMD EPYC).", "r²SCAN relaxation of the glass in our DFT code, 6 runs (110 atoms): 73 to 520 s each on 16 vCPUs (AMD EPYC, Intel Xeon).", "levels of the glass in our DFT code, once with HSE06 and twice with dielectric-dependent PBE0, 6 runs (110 atoms): 226 to 497 s each on 16 vCPUs (AMD EPYC, Intel Xeon).", "melt and quench of the insulator on the channel with PET-MAD, 10 runs (239 atoms): 478 to 1,425 s each on 16 vCPUs (AMD EPYC, Intel Xeon).", "r²SCAN relaxation of the stack in our DFT code, 10 runs (239 atoms): 214 to 675 s each on 16 vCPUs (AMD EPYC, Intel Xeon)."]}